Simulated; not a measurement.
{"material": "amorphous SiO₂/largely crystalline HfO₂ with an oxide layer of 50% Ba and 50% Pa", "family": "dipole layers between amorphous silica and largely crystalline hafnia", "design": {"dopant": "Ba", "codopant": "Pa", "share": 50}, "added_cations_1e14_per_cm2": {"Ba": 3.63, "Pa": 3.63}, "method": "Learned potentials made this structure. NEP89 quenched the two films, and PET-MAD relaxed them, and then, with every mass set to 25 u, melted the middle of the stack at 5000 K, held it at 3200 K for 4.5 ps, cooled it to 1400 K in 9 ps and then to 100 K, and relaxed it. r²SCAN at 500 eV (PAW, Γ point, dipole correction) then relaxed it for up to 12 steps, towards 0.12 eV/Å. Atoms tagged 0 stayed where the potentials put them, and those tagged 2 moved as one body. The undoped stacks' and crystalline oxides' values were calculated beforehand in the DFT code, with the same PAW files. A threshold shift is the vacuum step of a blank, which is the same stack with a layer of HfO₂, less this stack's.", "check_against_measurements": "This method missed its check: for six elements, differences between mean shifts were 0.32 V off, where 0.25 was allowed and predicting no change gives 0.44. That supports a large change's direction, and not its size. The other quantities are unchecked. No measured shift was compared for Ba. No measured shift was compared for Pa.", "limits": "There is no silicon channel, gate metal or fixed charge, and the layer was put at the interface by hand. The potentials have no explicit long-range electrostatics. PET-MAD's energies favour large dipoles more than r²SCAN's do, so it probably exaggerates differences between layers. The slab's free faces can set its gap. The melt's height is fixed by an assumed volume for each oxide, which the added thickness mostly repeats.", "note": "This is one small glass. Its step scatters from glass to glass by 0.6 to 1.2 V, depending on the layer, so only the mean of many is a prediction. A state's shares are as the DFT code divides it among the atoms, and another division would give other shares.", "zero_of_the_shifts": "The blank only adds HfO₂ to HfO₂, which should shift nothing, yet its vacuum step lies 0.26 ± 0.05 V from that of the stack with no layer, for an unknown cause. So the zero of these shifts is unsure by about that much, and those from the blank were mostly more negative than the measured ones.", "threshold_shift_of_all_cells_V": {"mean": -0.665, "standard_error": 0.073, "cells": 128, "mean_from_the_stack_with_no_layer": -0.401}, "r2SCAN": {"vacuum_step_hafnia_less_silica_eV": -0.988, "slab_gap_eV": 3.13, "highest_filled_state_shares": {"Si": 0.01, "O": 0.87, "Hf": 0.01, "Pa": 0.09, "Ba": 0.01}, "lowest_empty_state_shares": {"Si": 0.0, "O": 0.14, "Hf": 0.01, "Pa": 0.83, "Ba": 0.01}, "threshold_shift_V": -0.485, "largest_force_left_eV_per_angstrom": 0.933, "dopants": {"Ba": {"effective_coordination_number": 4.29, "oxygen_bond_angstrom": 2.634, "share_of_its_oxygens_on_Si": 0.29, "share_of_its_oxygens_on_Hf": 0.43}, "Pa": {"effective_coordination_number": 5.29, "oxygen_bond_angstrom": 2.168, "share_of_its_oxygens_on_Si": 0.1, "share_of_its_oxygens_on_Hf": 0.67}}, "Si_O_Si_bridges": 45, "oxygens_on_one_Si": 6, "O_O_bonds": 0}, "structure_from_the_learned_potentials": {"cell_angstrom": [10.5, 10.5, 30.0], "elements": "Si Si O O O O O Si O O Si O O O Si O O O Si O O Si Si O O O O Si O O O O Si O Si O Si O Si O O O O O Si O Si Si Si O O Si Si O O O O O O Si O O O O O Si O Si Si O Si O O O O Hf O Hf Hf Hf O O O O O O Hf Hf Hf O O O Hf Hf Hf O O O O O Hf O O O O Hf Hf O O Hf O Hf O O O Hf Hf O O O Hf Hf O O Hf O Hf Hf O Hf O Hf O O O O O O O O O O O O Pa O O Ba Ba O O Pa Pa Pa O O O Ba O O Ba O O O O O", "tags": "0001110101000000110010010001101100011110110111111000000001011011000101102221221221121121121221121121222211112222121212121211112221221111111122221111111111111111111111", "positions_angstrom": [[7.484, 8.54, 6.316], [7.099, 0.85, 6.304], [1.597, 6.34, 5.974], [5.574, 8.649, 13.819], [5.369, 4.564, 12.16], [9.312, 4.184, 18.896], [4.735, 9.194, 8.982], [1.567, 7.864, 11.091], [6.748, 2.186, 5.438], [0.159, 8.531, 10.849], [2.865, 2.581, 6.441], [6.34, 3.605, 7.548], [8.898, 7.745, 6.362], [1.711, 3.65, 6.004], [1.023, 4.974, 6.615], [5.766, 0.5, 7.204], [2.852, 5.229, 12.618], [8.107, 4.563, 11.979], [5.43, 6.338, 6.079], [4.28, 2.982, 5.801], [6.635, 2.465, 11.127], [6.027, 9.98, 8.454], [9.657, 0.68, 8.134], [0.129, 5.377, 12.731], [5.428, 6.012, 7.694], [2.886, 7.628, 7.93], [1.308, 4.886, 8.217], [3.77, 4.019, 12.07], [1.658, 6.46, 10.284], [9.919, 5.189, 6.423], [6.608, 0.252, 9.745], [9.902, 5.155, 10.159], [6.574, 5.019, 8.331], [10.076, 2.051, 8.929], [5.82, 3.424, 6.008], [1.786, 1.826, 10.284], [5.778, 1.113, 10.852], [3.512, 2.672, 12.849], [1.594, 6.013, 13.296], [6.456, 7.503, 5.65], [4.361, 1.41, 10.113], [10.276, 3.04, 11.526], [7.07, 8.876, 7.864], [1.761, 7.552, 12.655], [6.678, 4.057, 11.341], [6.533, 4.88, 9.924], [9.737, 4.558, 11.657], [5.944, 10.212, 13.744], [9.472, 9.622, 10.708], [3.097, 2.569, 8.04], [2.08, 8.963, 5.844], [1.762, 10.338, 6.675], [2.645, 7.499, 6.326], [8.332, 1.097, 7.324], [2.472, 10.2, 8.118], [7.482, 9.965, 5.504], [10.321, 6.966, 8.374], [2.738, 8.771, 10.412], [4.007, 6.961, 5.636], [0.571, 5.851, 9.288], [7.503, 10.402, 14.152], [2.395, 1.121, 5.92], [9.364, 9.949, 9.109], [3.496, 3.834, 10.433], [0.201, 0.15, 7.004], [9.241, 6.435, 7.253], [7.943, 5.784, 7.944], [0.18, 1.877, 10.476], [3.154, 8.936, 8.852], [6.692, 5.444, 14.81], [3.168, 2.433, 9.672], [5.884, 4.93, 5.352], [5.621, 4.286, 22.632], [5.624, 7.787, 22.625], [8.149, 0.793, 22.826], [0.078, 7.816, 20.469], [8.146, 7.791, 22.823], [4.365, 0.786, 24.209], [5.294, 0.818, 20.55], [9.614, 4.289, 24.221], [2.895, 7.783, 22.816], [9.214, 7.884, 18.843], [3.969, 4.35, 18.981], [0.374, 0.799, 22.628], [4.234, 2.556, 20.767], [9.433, 9.513, 20.73], [4.366, 4.284, 24.215], [8.051, 2.556, 19.347], [8.478, 0.856, 15.591], [5.655, 2.538, 24.589], [6.758, 2.54, 20.989], [0.37, 4.287, 22.638], [9.615, 7.79, 24.21], [8.009, 6.05, 19.176], [0.101, 4.291, 20.544], [3.215, 2.532, 24.644], [1.464, 9.535, 20.786], [1.41, 4.32, 18.937], [0.406, 9.541, 24.572], [4.616, 9.6, 17.196], [1.783, 9.537, 23.105], [0.373, 7.785, 22.627], [2.899, 0.79, 22.819], [3.216, 9.534, 24.63], [9.497, 2.544, 20.808], [0.095, 0.75, 20.521], [5.401, 4.299, 20.514], [6.756, 6.062, 20.913], [8.465, 6.045, 24.643], [9.618, 0.79, 24.212], [5.626, 0.797, 22.63], [1.779, 2.537, 23.118], [1.508, 5.98, 21.027], [5.654, 9.538, 24.577], [8.418, 2.359, 17.19], [7.031, 6.039, 23.114], [2.776, 2.659, 19.273], [8.146, 4.29, 22.835], [2.308, 2.608, 17.006], [3.216, 6.039, 24.64], [5.367, 7.773, 20.458], [7.033, 9.541, 23.113], [1.555, 2.616, 20.97], [7.967, 6.005, 17.141], [7.994, 9.555, 19.168], [3.974, 1.058, 18.763], [4.364, 7.784, 24.204], [1.778, 6.034, 23.117], [8.468, 9.54, 24.641], [2.796, 5.964, 19.462], [0.405, 6.041, 24.589], [7.031, 2.54, 23.12], [4.207, 9.544, 20.415], [9.488, 6.049, 20.638], [9.162, 0.781, 19.034], [1.388, 7.442, 18.915], [6.731, 9.561, 20.89], [5.725, 2.813, 16.718], [1.774, 9.4, 17.029], [7.574, 10.115, 16.989], [8.467, 2.539, 24.648], [5.654, 6.038, 24.581], [0.407, 2.536, 24.592], [2.895, 4.286, 22.832], [5.418, 0.918, 16.955], [8.181, 9.028, 11.375], [4.981, 0.565, 14.776], [6.251, 7.647, 11.637], [5.875, 7.514, 16.217], [3.988, 7.489, 18.798], [6.582, 0.913, 19.004], [0.294, 2.734, 17.137], [7.627, 4.179, 15.932], [2.751, 9.459, 18.665], [6.787, 4.272, 19.021], [1.274, 1.146, 18.888], [10.149, 0.544, 11.25], [0.148, 7.038, 16.55], [7.869, 2.528, 14.693], [1.605, 6.125, 14.859], [2.434, 1.022, 14.149], [10.032, 4.239, 16.038], [4.24, 6.048, 20.879], [5.606, 0.227, 12.194], [10.445, 1.147, 15.626], [6.695, 7.786, 18.936]]}, "structure_after_r2SCAN": {"cell_angstrom": [10.5, 10.5, 30.0], "elements": "Si Si O O O O O Si O O Si O O O Si O O O Si O O Si Si O O O O Si O O O O Si O Si O Si O Si O O O O O Si O Si Si Si O O Si Si O O O O O O Si O O O O O Si O Si Si O Si O O O O Hf O Hf Hf Hf O O O O O O Hf Hf Hf O O O Hf Hf Hf O O O O O Hf O O O O Hf Hf O O Hf O Hf O O O Hf Hf O O O Hf Hf O O Hf O Hf Hf O Hf O Hf O O O O O O O O O O O O Pa O O Ba Ba O O Pa Pa Pa O O O Ba O O Ba O O O O O", "tags": "0001110101000000110010010001101100011110110111111000000001011011000101102221221221121121121221121121222211112222121212121211112221221111111122221111111111111111111111", "positions_angstrom": [[7.484, 8.54, 6.316], [7.099, 0.85, 6.304], [1.597, 6.34, 5.974], [6.024, 9.082, 13.788], [5.33, 4.486, 12.119], [8.986, 5.181, 18.239], [4.735, 9.194, 8.982], [1.56, 7.857, 11.134], [6.748, 2.186, 5.438], [0.166, 8.546, 10.905], [2.865, 2.581, 6.441], [6.34, 3.605, 7.548], [8.898, 7.745, 6.362], [1.711, 3.65, 6.004], [1.023, 4.974, 6.615], [5.766, 0.5, 7.204], [2.867, 5.307, 12.694], [8.104, 4.675, 11.934], [5.43, 6.338, 6.079], [4.28, 2.982, 5.801], [6.803, 2.521, 11.026], [6.027, 9.98, 8.454], [9.657, 0.68, 8.134], [0.157, 5.349, 12.687], [5.428, 6.012, 7.694], [2.886, 7.628, 7.93], [1.308, 4.886, 8.217], [3.716, 4.066, 12.064], [1.613, 6.461, 10.327], [9.919, 5.189, 6.423], [6.698, 0.34, 9.62], [9.891, 5.155, 10.128], [6.574, 5.019, 8.331], [10.076, 2.051, 8.929], [5.82, 3.424, 6.008], [1.818, 1.868, 10.278], [5.877, 1.238, 10.678], [3.332, 2.747, 12.824], [1.548, 6.001, 13.322], [6.456, 7.503, 5.65], [4.462, 1.614, 10.0], [10.244, 3.047, 11.504], [7.07, 8.876, 7.864], [1.684, 7.562, 12.742], [6.683, 4.083, 11.328], [6.498, 4.898, 9.916], [9.716, 4.567, 11.618], [6.25, 10.619, 13.436], [9.5, 9.662, 10.746], [3.097, 2.569, 8.04], [2.08, 8.963, 5.844], [1.762, 10.338, 6.675], [2.645, 7.499, 6.326], [8.332, 1.097, 7.324], [2.472, 10.2, 8.118], [7.482, 9.965, 5.504], [10.321, 6.966, 8.374], [2.722, 8.741, 10.416], [4.007, 6.961, 5.636], [0.57, 5.851, 9.282], [7.81, 11.068, 13.649], [2.395, 1.121, 5.92], [9.375, 9.971, 9.145], [3.392, 3.946, 10.431], [0.201, 0.15, 7.004], [9.241, 6.435, 7.253], [7.943, 5.784, 7.944], [0.212, 1.9, 10.456], [3.154, 8.936, 8.852], [6.199, 6.219, 14.182], [3.172, 2.528, 9.658], [5.884, 4.93, 5.352], [5.28, 5.181, 21.952], [5.283, 8.682, 21.945], [7.808, 1.688, 22.146], [-0.254, 8.692, 19.803], [7.805, 8.686, 22.143], [4.024, 1.681, 23.529], [4.969, 1.698, 19.884], [9.274, 5.184, 23.541], [2.554, 8.678, 22.136], [8.887, 8.753, 18.141], [3.618, 5.228, 18.321], [0.033, 1.694, 21.948], [3.892, 3.432, 20.08], [9.1, 10.372, 20.066], [4.025, 5.179, 23.535], [7.784, 3.456, 18.681], [8.354, 1.825, 15.078], [5.314, 3.433, 23.909], [6.423, 3.437, 20.307], [0.03, 5.181, 21.958], [9.274, 8.684, 23.53], [7.673, 6.951, 18.542], [-0.228, 5.205, 19.857], [2.874, 3.427, 23.964], [1.129, 10.361, 20.142], [1.07, 5.212, 18.192], [0.066, 10.436, 23.892], [4.006, 10.482, 16.414], [1.442, 10.432, 22.425], [0.032, 8.68, 21.947], [2.558, 1.684, 22.139], [2.875, 10.429, 23.95], [9.19, 3.461, 20.128], [-0.218, 1.619, 19.852], [5.069, 5.171, 19.832], [6.409, 6.938, 20.236], [8.124, 6.939, 23.963], [9.277, 1.685, 23.533], [5.285, 1.691, 21.95], [1.438, 3.431, 22.438], [1.179, 6.86, 20.328], [5.313, 10.432, 23.897], [8.239, 3.354, 16.601], [6.69, 6.934, 22.434], [2.443, 3.48, 18.587], [7.805, 5.185, 22.155], [1.972, 3.448, 16.439], [2.875, 6.934, 23.961], [4.999, 8.691, 19.813], [6.692, 10.436, 22.433], [1.217, 3.541, 20.263], [7.482, 6.92, 16.527], [7.677, 10.45, 18.529], [3.699, 1.9, 18.082], [4.023, 8.679, 23.524], [1.438, 6.929, 22.437], [8.127, 10.435, 23.961], [2.465, 6.852, 18.784], [0.064, 6.936, 23.909], [6.69, 3.435, 22.44], [3.873, 10.434, 19.741], [9.151, 6.963, 20.019], [8.844, 1.664, 18.422], [1.043, 8.35, 18.209], [6.394, 10.466, 20.244], [5.301, 3.674, 16.128], [1.305, 10.198, 16.279], [7.343, 11.055, 16.421], [8.126, 3.434, 23.968], [5.314, 6.933, 23.901], [0.066, 3.431, 23.912], [2.554, 5.18, 22.152], [5.193, 1.689, 16.355], [8.24, 9.139, 11.508], [5.321, 1.123, 14.324], [6.51, 7.442, 11.959], [5.251, 8.127, 15.909], [3.618, 8.406, 18.157], [6.291, 1.793, 18.366], [0.162, 4.242, 16.136], [7.096, 4.993, 15.462], [2.332, 10.355, 17.992], [6.452, 5.147, 18.327], [1.121, 1.785, 18.353], [10.262, 0.556, 11.258], [-0.387, 8.19, 15.804], [7.38, 3.286, 14.217], [1.432, 5.977, 14.926], [2.02, 1.191, 14.025], [9.335, 5.444, 15.266], [3.895, 6.933, 20.203], [5.613, 0.307, 11.936], [10.282, 2.417, 14.954], [6.337, 8.718, 18.313]]}, "run_times": ["melt and quench of 2 cells with the learned potential PET-MAD, 64 runs (166 atoms): 2,533 to 7,048 s each on 4 vCPUs (AMD EPYC, Intel Xeon).", "r²SCAN relaxation, 128 runs (166 atoms): 292 to 1,799 s each on 16 vCPUs (AMD EPYC, Intel Xeon).", "HSE06 single point, 4 runs (166 atoms): 450 to 884 s each on 16 vCPUs (AMD EPYC, Intel Xeon)."]}